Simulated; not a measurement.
{"formula": "YCo2AlC", "space_group": "Cmcm", "property": "band gap", "method": {"name": "HSE06, without phonons or spin–orbit coupling", "program": "dft", "known_error": "In our tests HSE06 closed several narrow gaps, of up to 0.3 eV, and an optical one of 0.75 eV. A zero can also be false where the real crystal has a lower symmetry."}, "notes": ["The remaining notes are on the crystal's structure and ground state.", "r²SCAN puts the magnetic metals Cr, Fe and Co too low in energy beside many of their compounds, so one that has been made can seem unstable, most of all where that element is among its competing phases."], "structure": {"cell": {"a": 3.81, "b": 10.537, "c": 6.772}, "sites": [["Y", "4c", 0, 0.4459, 0.25], ["Co", "8f", 0, 0.16, 0.0594], ["Al", "4c", 0, 0.7259, 0.25], ["C", "4a", 0, 0, 0]], "relaxed_in": "r²SCAN", "starting_structure": "a calculated one from the Alexandria database"}, "values": {"band_gap_eV": 0.0}, "ground_state": {"method": "r²SCAN", "program": "dft", "energy_above_hull_meV_per_atom": 95, "band_gap_eV": 0.0, "magnetic_order": "none"}, "run_times": {"this_property": ["HSE06 single point with band energies (10 atoms, 108 k-points, bands at 14 k-points): 26 s on 16 vCPUs (AMD EPYC)."]}}